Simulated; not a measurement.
{"title": "H₂O breaking the last Si–O back bond of (*O)Si(OH)₃, on amorphous SiO₂ with 1.4 free OH per nm² (after 2 H₂O), at site 1", "sort": "cleavage of the last back bond", "process": "chemical etching, by neutral molecules or atoms in a vacuum, with no ions, light or solvent", "equation": "(*O)Si(OH)₃ + H₂O(g) → *OH + Si(OH)₄(g)", "notation": "A star marks an atom that is bound to the rest of the solid, a dot a dangling bond, and (g) one molecule or atom in the gas.", "surface": "amorphous SiO₂ with 1.4 free OH per nm². The surface had already been through (*O)₃Si(OH) + H₂O(g) → (*O)₂Si(OH)₂ + *OH. Then came (*O)₂Si(OH)₂ + H₂O(g) → (*O)Si(OH)₃ + *OH. Each earlier step gave the lowest such product that a search found, whatever its barrier. The values are those of this slab's site 1 alone, and a glass's other sites can differ widely, even with the same formula.", "molecules": ["H₂O, water"], "series": [{"series": "A molecule breaks one of a surface atom's bonds (the etchant: H₂O; the surface: amorphous SiO₂ with 1.4 free OH per nm²; the site: 1; the bond: to *O (a back bond); the atom's end groups: (OH)₃; the atom's bonds to the solid: 1; the earlier steps: 2 × H₂O)", "what_changes": "the proton's relay", "here": "none"}, {"series": "A molecule breaks one of a surface atom's bonds (the etchant: H₂O; the proton's relay: none; the atom's end groups: (OH)₃; the atom's bonds to the solid: 1; the earlier steps: 2 × H₂O; the kind of bond: one to the solid)", "what_changes": "the surface and its site", "here": "amorphous SiO₂ with 1.4 free OH per nm²; site 1; (*O)Si(OH)₃; bond to *O (a back bond)"}, {"series": "A molecule breaks one of a surface atom's bonds (the etchant: H₂O; the proton's relay: none; the surface: amorphous SiO₂ with 1.4 free OH per nm²; the site: 1; the atom's end groups at first: (OH); the kind of bond: one to the solid; the earlier steps' gas: H₂O)", "what_changes": "the number of earlier steps on that atom", "here": "2, (*O)Si(OH)₃, bond to *O (a back bond)"}], "method": {"slab": "The slab was cut from a glass that the learned potential PET-MAD-S 1.6 quenched from the melt, and that r²SCAN+rVV10 relaxed to zero stress. Its lower part is held, and the cut bonds there are capped with H or OH. That potential chose which silanols to condense, and annealed the top, and r²SCAN+rVV10 then chose among several forms. For this record DFT relaxed all but the 34 held atoms of the slab's 101 (Si₂₉H₁₂O₆₀), in a periodic cell of 12.05 by 12.04 Å at 91° (1.45 nm²) that is 25 Å high. The cell's sides and the held atoms' places were set beforehand, with our DFT code, another plane-wave PAW code.", "dft": "Plane-wave PAW DFT in VASP 6.6.1, with a cutoff of 500 eV, the Γ point alone, Gaussian smearing of 0.01 eV and a dipole correction. Each gas is one molecule in a box, at the same cutoff. The PAW datasets are VASP's H_GW, O_GW_new and Si, whose projectors are applied in real space on slabs. Structures were converged on r²SCAN+rVV10's own forces, to 0.03 eV/Å unless a doubt says otherwise, by our optimiser, in which a learned potential only chooses the next point. A few later relaxations took BFGS steps instead. Each energy is then a single point from a fresh start, with its total moment held at a whole number. Where a closed shell on a slab had orbitals that polarise easily, or a narrow gap, a start with opposed moments was tried too, and a triplet if that won, if the gap was narrow or, in r²SCAN+rVV10, if one atom had filled and empty levels close together. A molecule with a small gap was tried at other total moments. Other methods began from r²SCAN+rVV10's moments, and on a slab kept an open shell's total. The lowest state is given, and that search can miss a lower one. The values in HSE06-D3(BJ), rev-vdW-DF2 and RPBE are such single points on r²SCAN+rVV10's structures, and not those methods' own minima or saddles. RPBE has no dispersion term, so can put a state that dispersion binds, as it does a large adsorbed molecule, far too high. Short launches in RPBE start each run, seed its spins, and print the charges of r²SCAN+rVV10's orbitals, which they then hold still. Their energies and forces, of which VASP can warn, aren't used. HSE06's exact exchange is on VASP's coarser grid (PRECFOCK = Fast), which by an estimate puts about 1% of such cases off by 0.02 to 0.05 eV, or over 10% of a small value.", "search": "Paths were searched with the potential PET-MAD (PET-MAD-S 1.6, learned from r²SCAN without spin), with D3(BJ) added. From 1 choice of reacting atoms it relaxed 230 poses with the bonds half made, tried to climb from 29 of them to saddles, and drove the bonds from 16 other starts, and found 42 paths, repeats included. 7 of the lowest paths were then tried in DFT. The record gives one that runs downhill from the gas if there is one, and otherwise the lowest, preferring those without side reactions. Each saddle has a negative curvature in DFT, and was followed down on both sides. A lower path, or another reaction altogether, may exist. Any barrier between the gas and the path's start wasn't searched for in DFT. Beside those counts, a second search from 40 new starts, with another learned potential, offered DFT two further paths. The lowest product was also sought by a second search, from new starts.", "clusters": "A value “on a cluster” is the slab's in HSE06-D3(BJ), plus the named method's less HSE06-D3(BJ)'s on H8O5Si2, which is cut from each structure around the reacting atoms, with H on its 3 cut bonds. A gas is its own cluster. Those runs are PySCF's, all-electron and scalar-relativistic (X2C), with density fitting and no counterpoise correction. The functionals are in x2c-TZVPPall with added diffuse functions, and the VV10 and rVV10 terms are evaluated on densities that were converged without them. CCSD(T) is on restricted Hartree–Fock orbitals in x2c-TZVPPall, with a frozen core, and without the empty natural orbitals that MP2 and HSE06 hardly fill. MP2 adds those orbitals and the step to x2c-QZVPPall with diffuse functions, without extrapolating. Whatever the cluster leaves out, such as most of a molecule's binding by dispersion, stays the hybrid's. As a test of the cut, the change from r²SCAN+rVV10 to HSE06-D3(BJ) in the barrier differs by 0.02 eV between cluster and slab, or 1% of that value. In six steps of deposition, ωB97M-V's values on a cluster lay a mean 0.07 eV (6%) from its values on the whole slab in our DFT code, mostly binding more, and 0.19 eV (25%) for one adsorption.", "zero_point_terms": "They are harmonic, from the vibrations of 12 atoms at and around the reacting bonds, with all the others held. DFT's are from central differences of 0.03 Å, which soften the turning of an X–H, so that a free H₂'s or HF's reads up to about 200i cm⁻¹. "}, "known_errors": ["Where 17 saddles from the same search were set against experiments, mostly for small molecules on silicon and metals, r²SCAN+rVV10's energy from the gas was off by 0.38 eV on average (70% of their mean size), and too low in 16. Against seven measured activation energies of eliminations from silanes, halodisilanes and germanes in the gas, r²SCAN+rVV10 with zero-point terms was off by 0.18 eV on average (8%), and missed our mark on the changes between like reactions (0.28 eV off, or about 100% of their mean size). On those molecules ωB97M-V (7%) and CCSD(T) (5%) met our marks. The highest step of one atom's removal didn't predict the measured activation energies of eight whole etches of Si and SiO₂, and missed our mark. Three of those, all by halogens or their atoms, had a stage for which no path to a stable product was found, and the other five were off by 0.8 eV on average (about 80%). These checks, and any counts of repeated searches, are from calculations in our DFT code, another code. The quickest 26 of 28 steps that were searched afresh in both codes had the same sort of outcome, though in one a search found only a part of the path. Their r²SCAN+rVV10 barriers and other energies differed by a mean 0.018 eV (under 2%), and by at most 0.05 eV but for two reaction energies (0.13 and 0.28 eV), whose searches probably found different products. The other 2 weren't compared.", "In a random 44 steps with a whole barrier, a harder search from another seed moved that by a mean 0.04 eV (3%), and lowered no highest saddle by over 0.05 eV, but in two it found only a barrier 0.3 or 0.5 eV (5 or 48%) higher. Of eight with a partial or stray path, it lowered one by 1.05 eV (75% of those barriers' mean). Of 11 with no barrier, it gave a saddle in one. ", "Energies are electronic ones, extrapolated to no smearing, with no zero-point, thermal or entropy terms and no spin–orbit coupling. They hold for this slab and coverage, and the slab's size wasn't varied for this case.", "A surface that earlier steps prepared may not be in its lowest form. "], "doubts": ["This is one patch of 1.5 nm² of one glass, whose sites differ from each other and from other patches'. It has strained small rings, and hollows about 5 Å deep. Its two silanols are a vicinal pair, with no hydrogen bond. One top Si is strongly flattened, and may be unusually reactive."], "reacting_bonds": {"mechanism_searched": "The reacting Si atom gains OH, and the O atom from which it parts gains H.", "site_and_mechanism": "directly", "bonds_to_form": ["Si79–O102", "O70–H103"], "bonds_to_break": ["O102–H103", "Si79–O70"]}, "outcome": "One saddle was found on the path. The step's largest rise is from the adsorbed complex to the products apart.", "values": [{"quantity": "barrier", "definition": "The energy of the saddle less that of the adsorbed complex. The path itself starts 0.22 eV above the latter, and no barrier between those two was calculated.", "eV": {"r²SCAN+rVV10": 1.49, "CCSD(T) on a cluster": 1.72, "HSE06-D3(BJ)": 1.61, "rev-vdW-DF2": 1.51, "RPBE": 1.74, "ωB97M-V on a cluster": 1.64}, "agreement": "The slab's 3 methods with dispersion span 0.12 eV, or 8% of r²SCAN+rVV10's value.", "zero_point_term_to_add_eV": {"r²SCAN+rVV10": -0.05}}, {"quantity": "saddle's energy from the gas", "definition": "The energy of the saddle less that of the reactants apart. It's negative where the saddle lies below the gas's level.", "eV": {"r²SCAN+rVV10": 0.8, "CCSD(T) on a cluster": 1.07, "HSE06-D3(BJ)": 0.94, "rev-vdW-DF2": 0.83, "RPBE": 1.37, "ωB97M-V on a cluster": 0.98}, "agreement": "The slab's 3 methods with dispersion agree on the sign, and span 0.14 eV, or 17% of r²SCAN+rVV10's value. RPBE, without dispersion, has the same sign as r²SCAN+rVV10.", "zero_point_term_to_add_eV": {"r²SCAN+rVV10": 0.05}}, {"quantity": "reverse barrier", "definition": "The energy of the saddle less that of the path's end.", "eV": {"r²SCAN+rVV10": 1.08, "CCSD(T) on a cluster": 1.21, "HSE06-D3(BJ)": 1.13, "rev-vdW-DF2": 1.02, "RPBE": 1.19, "ωB97M-V on a cluster": 1.16}, "agreement": "The slab's 3 methods with dispersion span 0.11 eV, or 10% of r²SCAN+rVV10's value.", "zero_point_term_to_add_eV": {"r²SCAN+rVV10": -0.06}}, {"quantity": "largest rise", "definition": "Each method's own largest rise from one state to a later one, between the reactants and the products, among the states that it calculated. In r²SCAN+rVV10 it's from the adsorbed complex to the products apart.", "eV": {"r²SCAN+rVV10": 1.68, "CCSD(T) on a cluster": 1.72, "HSE06-D3(BJ)": 1.62, "rev-vdW-DF2": 1.57, "RPBE": 1.74, "ωB97M-V on a cluster": 1.64}, "agreement": "The slab's 3 methods with dispersion span 0.11 eV, or 7% of r²SCAN+rVV10's value.", "zero_point_term_to_add_eV": {"r²SCAN+rVV10": -0.1}}, {"quantity": "adsorption energy", "definition": "The energy of the adsorbed complex less that of the reactants apart. It's negative where the gas binds, before it reacts. Only places near the reacting sites were searched.", "eV": {"r²SCAN+rVV10": -0.69, "CCSD(T) on a cluster": -0.65, "HSE06-D3(BJ)": -0.67, "rev-vdW-DF2": -0.68, "RPBE": -0.38, "ωB97M-V on a cluster": -0.66}, "agreement": "The slab's 3 methods with dispersion agree on the sign, and span 0.02 eV, or 3% of r²SCAN+rVV10's value. RPBE, without dispersion, has the same sign as r²SCAN+rVV10.", "zero_point_term_to_add_eV": {"r²SCAN+rVV10": 0.1}}, {"quantity": "reaction energy", "definition": "The energy of the products apart less that of the reactants apart. It's negative where the step releases energy. The surface after was relaxed from this path's end, and may not be in its lowest form.", "eV": {"r²SCAN+rVV10": 0.99, "CCSD(T) on a cluster": 0.97, "HSE06-D3(BJ)": 0.94, "rev-vdW-DF2": 0.89, "RPBE": -0.03, "ωB97M-V on a cluster": 0.95}, "agreement": "The slab's 3 methods with dispersion agree on the sign, and span 0.10 eV, or 10% of r²SCAN+rVV10's value.", "zero_point_term_to_add_eV": {"r²SCAN+rVV10": 0.0}}, {"quantity": "reaction energy to the lowest product found", "definition": "The same equation's energy, to the lowest product found, which another step's search on this surface had reached, and DFT relaxed again here. No path to that product was calculated. This case's series take this value. Its route or site: directly. In it O70 is bonded to H103 and Si72; H103 is bonded to O70.", "eV": {"r²SCAN+rVV10": 0.88, "HSE06-D3(BJ)": 0.85, "rev-vdW-DF2": 0.78, "RPBE": -0.07}, "agreement": "The slab's 3 methods with dispersion agree on the sign, and span 0.10 eV, or 11% of r²SCAN+rVV10's value. RPBE, without dispersion, has the opposite sign to r²SCAN+rVV10."}, {"quantity": "reaction energy before anything leaves", "definition": "The energy of the path's end less that of the reactants apart.", "eV": {"r²SCAN+rVV10": -0.28, "CCSD(T) on a cluster": -0.14, "HSE06-D3(BJ)": -0.19, "rev-vdW-DF2": -0.19, "RPBE": 0.18, "ωB97M-V on a cluster": -0.18}, "agreement": "The slab's 3 methods with dispersion agree on the sign, and span 0.09 eV, or 32% of r²SCAN+rVV10's value. RPBE, without dispersion, has the opposite sign to r²SCAN+rVV10.", "zero_point_term_to_add_eV": {"r²SCAN+rVV10": 0.11}}, {"quantity": "desorption energy of what leaves", "definition": "The energy of the products apart less that of the path's end. It includes the surface's relaxation afterwards, and no barrier to it was searched for.", "eV": {"r²SCAN+rVV10": 1.26, "CCSD(T) on a cluster": 1.11, "HSE06-D3(BJ)": 1.14, "rev-vdW-DF2": 1.08, "RPBE": -0.21, "ωB97M-V on a cluster": 1.13}, "agreement": "The slab's 3 methods with dispersion agree on the sign, and span 0.18 eV, or 14% of r²SCAN+rVV10's value. RPBE, without dispersion, has the opposite sign to r²SCAN+rVV10.", "zero_point_term_to_add_eV": {"r²SCAN+rVV10": -0.11}}], "rate_constants": {"about": "log₁₀ of rates in s⁻¹ over one saddle at one site, by harmonic transition-state theory. Each takes its method's energies, and r²SCAN+rVV10's quantum vibrations of the atoms that the zero-point terms cover, with those under 50 cm⁻¹ raised to that. The spread is that of the methods with dispersion. It isn't the whole error, since tunnelling, other paths, anharmonic motion and the other atoms' entropy are left out. None is given where a barrier is too low for the theory, or from a molecule that the method binds by under 3kT. They haven't been checked against measurements, and aren't rates of growth or etching.", "tables": [{"of": "From the gas over the saddle. It's for a free site and an ideal gas at 1 Torr, and holds while adsorbed molecules mostly desorb again. None is given where they would mostly fill the site. The products lie above this saddle, so the whole step can be far slower.", "rates": [{"celsius": 25, "log10_per_second": {"r²SCAN+rVV10": null, "CCSD(T) on a cluster": -16.7, "HSE06-D3(BJ)": -14.5, "rev-vdW-DF2": -12.6, "RPBE": -21.7, "ωB97M-V on a cluster": -15.1}}, {"celsius": 250, "log10_per_second": {"r²SCAN+rVV10": -6.3, "CCSD(T) on a cluster": -8.9, "HSE06-D3(BJ)": -7.7, "rev-vdW-DF2": -6.6, "RPBE": -11.8, "ωB97M-V on a cluster": -8.0}, "spread_in_decades": 2.6}, {"celsius": 600, "log10_per_second": {"r²SCAN+rVV10": -3.1, "CCSD(T) on a cluster": -4.7, "HSE06-D3(BJ)": -3.9, "rev-vdW-DF2": -3.3, "RPBE": -6.4, "ωB97M-V on a cluster": -4.1}, "spread_in_decades": 1.6}]}, {"of": "From the adsorbed complex over the saddle. The molecule can desorb instead, so this doesn't rank gases by how readily they react. The products lie above this saddle, so the whole step can be far slower.", "rates": [{"celsius": 25, "log10_per_second": {"r²SCAN+rVV10": -12.3, "CCSD(T) on a cluster": -16.1, "HSE06-D3(BJ)": -14.3, "rev-vdW-DF2": -12.6, "RPBE": -16.5, "ωB97M-V on a cluster": -14.7}, "spread_in_decades": 3.8}, {"celsius": 250, "log10_per_second": {"r²SCAN+rVV10": -2.0, "CCSD(T) on a cluster": -4.2, "HSE06-D3(BJ)": -3.1, "rev-vdW-DF2": -2.1, "RPBE": -4.4, "ωB97M-V on a cluster": -3.4}, "spread_in_decades": 2.2}, {"celsius": 600, "log10_per_second": {"r²SCAN+rVV10": 3.5, "CCSD(T) on a cluster": 2.1, "HSE06-D3(BJ)": 2.8, "rev-vdW-DF2": 3.4, "RPBE": 2.0, "ωB97M-V on a cluster": 2.6}, "spread_in_decades": 1.4}]}, {"of": "Backwards from the path's end over the saddle. The molecule can desorb instead, so this doesn't rank gases by how readily they react.", "rates": [{"celsius": 25, "log10_per_second": {"r²SCAN+rVV10": -5.0, "CCSD(T) on a cluster": -7.2, "HSE06-D3(BJ)": -5.9, "rev-vdW-DF2": -3.9, "RPBE": null, "ωB97M-V on a cluster": -6.3}, "spread_in_decades": 3.3}, {"celsius": 250, "log10_per_second": {"r²SCAN+rVV10": 2.4, "CCSD(T) on a cluster": 1.1, "HSE06-D3(BJ)": 1.9, "rev-vdW-DF2": 3.0, "RPBE": null, "ωB97M-V on a cluster": 1.7}, "spread_in_decades": 1.9}, {"celsius": 600, "log10_per_second": {"r²SCAN+rVV10": 6.3, "CCSD(T) on a cluster": 5.6, "HSE06-D3(BJ)": 6.0, "rev-vdW-DF2": 6.7, "RPBE": null, "ωB97M-V on a cluster": 5.9}, "spread_in_decades": 1.1}]}]}, "notes": ["The search met a form of the surface 0.04 eV below the one that it began from, and energies count from the lower. A state that doesn't share that form may be too high by about as much."], "states": {"about": "All of these are r²SCAN+rVV10's, unless a key names another method. An atom's number is its place in the cell, and a bonded neighbour is any atom within about 1.3 times the sum of the covalent radii, which at a saddle can be a mere contact. Energies count from the surface before the step, with any arriving gas far away. An imaginary wavenumber is from DFT's curvature along a direction that the optimiser's model gave, so its size is roughly a lower limit. Stiff vibrations are the harmonic ones above 1300 cm⁻¹, of the atoms around the reacting bonds alone. A slab's gap and edges are those of the whole thin slab at its k-points, surface states and underside included, so they aren't the material's own. Where a molecule has no bound empty level, its LUMO is a state of its box. The dipole is the whole cell's, and is positive where its positive end is on top. Bader's charges are from VASP's smooth valence density, in basins that critic2 found, and in tests lay up to 0.23 e from those of our DFT code (about 6% of Si's, and 10% of H's). ", "in_order": [{"state": "the surface before the step", "is": "a minimum", "lengths_Å": {"Si79–O70": 1.63}, "stiff_vibrations_per_cm": [3558, 3640, 3863], "bonded_neighbours_Å": {"O70": "Si72 1.62, Si79 1.63", "Si79": "O94 1.61, O99 1.63, O70 1.63, O96 1.63"}, "bader_charges_e": {"O70": -1.62, "Si79": 3.23}, "gap_eV": {"r²SCAN+rVV10": 5.77, "HSE06-D3(BJ)": 6.9}, "band_edges_from_the_vacuum_eV": {"r²SCAN+rVV10": {"highest_filled": -7.88, "lowest_empty": -2.11}, "HSE06-D3(BJ)": {"highest_filled": -8.82, "lowest_empty": -1.91}}, "dipole_e_Å": -0.65, "angles_deg": {"Si79–O70–Si72": 128}}, {"state": "the arriving gas", "is": "a molecule of H₂O", "lengths_Å": {"O102–H103": 0.96}, "stiff_vibrations_per_cm": [1629, 3778, 3882], "bonded_neighbours_Å": {"O102": "H103 0.96, H104 0.96", "H103": "O102 0.96"}, "bader_charges_e": {"O102": -1.25, "H103": 0.62}, "homo_lumo_gap_eV": {"r²SCAN+rVV10": 7.19, "HSE06-D3(BJ)": 7.95}}, {"state": "the adsorbed complex", "is": "a minimum off the path, the lowest that was found with the gas whole, which may lie at another site", "energy_eV": -0.69, "lengths_Å": {"O102–H103": 0.96, "O102–H92": 1.66, "H104–O99": 1.92}, "stiff_vibrations_per_cm": [1610, 3535, 3584, 3606, 3808, 3856], "bonded_neighbours_Å": {"H92": "O91 0.99", "O99": "H101 0.98, Si79 1.63", "O102": "H103 0.96, H104 0.97", "H103": "O102 0.96", "H104": "O102 0.97"}, "bader_charges_e": {"H92": 0.71, "O99": -1.5, "O102": -1.29, "H103": 0.64, "H104": 0.67, "sum over the atoms from the gas": 0.02}, "gap_eV": {"r²SCAN+rVV10": 5.71, "HSE06-D3(BJ)": 6.87}, "dipole_e_Å": -0.55}, {"state": "the path's start", "is": "a minimum", "energy_eV": -0.47, "lengths_Å": {"Si79–O102": 3.68, "O70–H103": 4.09, "O102–H103": 0.96, "Si79–O70": 1.63}}, {"state": "the saddle", "is": "a saddle", "energy_eV": 0.8, "lengths_Å": {"Si79–O102": 1.78, "O70–H103": 1.26, "O102–H103": 1.16, "Si79–O70": 1.93}, "angles_deg": {"H103–O102–Si79": 84, "O70–Si79–O102": 72, "O102–H103–O70": 129, "Si79–O70–H103": 75}, "imaginary_wavenumber_per_cm": 880, "stiff_vibrations_per_cm": [1992, 3650, 3678, 3787, 3794], "bonded_neighbours_Å": {"O70": "Si72 1.62, Si79 1.93", "Si79": "O94 1.64, O99 1.64, O96 1.68, O102 1.78, O70 1.93", "O102": "H104 0.96, H103 1.16, Si79 1.78", "H103": "O102 1.16"}, "bader_charges_e": {"O70": -1.55, "Si79": 3.23, "O102": -1.39, "H103": 0.68}, "gap_eV": {"r²SCAN+rVV10": 5.71, "HSE06-D3(BJ)": 6.88}, "dipole_e_Å": -0.48}, {"state": "the path's end", "is": "a minimum", "energy_eV": -0.28, "lengths_Å": {"Si79–O102": 1.63, "O70–H103": 0.97, "O102–H103": 2.19, "Si79–O70": 3.29}, "stiff_vibrations_per_cm": [3426, 3456, 3669, 3740, 3840], "bonded_neighbours_Å": {"O70": "H103 0.97, Si72 1.64", "Si79": "O94 1.62, O102 1.63, O99 1.63, O96 1.64", "O102": "H104 0.96, Si79 1.63", "H103": "O70 0.97"}, "bader_charges_e": {"O70": -1.47, "Si79": 3.22, "O102": -1.44, "H103": 0.69}, "gap_eV": {"r²SCAN+rVV10": 5.73, "HSE06-D3(BJ)": 6.89}, "dipole_e_Å": -0.52}, {"state": "the surface after the step", "is": "a minimum", "lengths_Å": {"O70–H103": 0.96}, "stiff_vibrations_per_cm": [3871], "bonded_neighbours_Å": {"O70": "H103 0.96, Si72 1.62", "H103": "O70 0.96"}, "bader_charges_e": {"O70": -1.46, "H103": 0.67}, "gap_eV": {"r²SCAN+rVV10": 5.67, "HSE06-D3(BJ)": 6.79}, "band_edges_from_the_vacuum_eV": {"r²SCAN+rVV10": {"highest_filled": -7.44, "lowest_empty": -1.77}, "HSE06-D3(BJ)": {"highest_filled": -8.38, "lowest_empty": -1.59}}, "dipole_e_Å": -0.35}, {"state": "the leaving gas", "is": "a molecule of SiH₄O₄", "lengths_Å": {"Si79–O102": 1.63}, "stiff_vibrations_per_cm": [3852, 3855, 3858, 3861], "bonded_neighbours_Å": {"Si79": "O94 1.63, O99 1.63, O102 1.63, O96 1.63", "O102": "H104 0.96, Si79 1.63"}, "bader_charges_e": {"Si79": 3.23, "O102": -1.46}, "homo_lumo_gap_eV": {"r²SCAN+rVV10": 7.22, "HSE06-D3(BJ)": 7.94}}]}, "structures": {"about": "Positions in Å of the reacting groups and the atoms that hold them, with the vacuum along +z. The minima and saddles are r²SCAN+rVV10's. The slab is periodic in its plane, so two bonded atoms may be printed a cell apart.", "the path's start": "O70 8.04 6.42 15.79; Si72 7.10 5.63 14.72; Si79 9.03 7.69 15.54; O94 10.31 7.21 14.67; H95 10.85 6.51 15.11; O96 9.70 8.22 16.94; H98 9.13 8.55 17.63; O99 8.13 8.78 14.78; H101 8.33 9.72 14.63; O102 12.01 5.56 15.86; H103 11.78 4.99 16.61; H104 12.53 6.30 16.22", "the saddle": "O70 8.36 6.26 15.70; Si72 7.21 5.64 14.75; Si79 9.14 8.03 15.70; O94 10.28 7.50 14.65; H95 10.19 6.60 14.33; O96 9.94 9.42 16.20; H98 9.99 10.11 15.53; O99 7.72 8.62 15.13; H101 7.71 9.58 14.97; O102 9.16 7.41 17.37; H103 8.73 6.45 16.89; H104 9.99 7.45 17.86", "the path's end": "O70 9.09 5.45 15.35; Si72 7.56 5.53 14.76; Si79 9.28 8.68 15.95; O94 9.96 7.88 14.70; H95 9.88 6.90 14.79; O96 10.23 9.94 16.39; H98 10.29 10.63 15.71; O99 7.77 9.17 15.58; H101 7.68 10.01 15.10; O102 9.19 7.63 17.20; H103 9.18 5.63 16.29; H104 8.62 7.87 17.93"}, "run_times": ["search for the lowest product with the learned potential PET-MAD and D3(BJ), 3 runs (98 to 104 atoms): 461 to 507 s each on 16 vCPUs (AMD EPYC, Intel Xeon).", "relaxations with the learned potential PET-MAD and D3(BJ) (101 atoms): 890 s on 8 vCPUs (AMD EPYC).", "search for the step's paths with the learned potential PET-MAD and D3(BJ) (104 atoms): 5,676 s on 16 vCPUs (AMD EPYC).", "starts for a second search with the learned potential PET-MAD and D3(BJ) (104 atoms): 499 s on 8 vCPUs (AMD EPYC).", "searches for saddles and their ends with a learned potential, and not DFT (104 atoms): 52 s on one shared H100.", "single points on a second search's paths with the learned potential PET-MAD and D3(BJ) (104 atoms): 281 s on 4 vCPUs (Intel Xeon).", "first guesses at the step's saddles with the learned potential PET-MAD and D3(BJ) (104 atoms): 387 s on 16 vCPUs (AMD EPYC).", "relaxations with a learned potential, and not DFT (95 atoms): 24 s on one shared H100.", "checks of the proposed structures with the learned potential PET-MAD and D3(BJ) (104 atoms): 70 s on 8 vCPUs (AMD EPYC).", "single points of a molecule or a capped cluster in HSE06-D3(BJ), ωB97M-V, r²SCAN+rVV10, in a triple-zeta basis, in PySCF, 7 runs (3 to 15 atoms): 12 to 104 s each on 8 vCPUs (AMD EPYC, Intel Xeon).", "CCSD(T) of a molecule or a capped cluster in a triple-zeta basis, with MP2 in a quadruple-zeta one, in PySCF, 4 runs (3 to 12 atoms): 6 to 109 s each on 8 vCPUs (AMD EPYC, Intel Xeon).", "CCSD(T) of a molecule or a capped cluster in a triple-zeta basis, with MP2 in a quadruple-zeta one, in PySCF, 3 runs (15 atoms): 154 to 211 s each on 16 vCPUs (AMD EPYC)."]}